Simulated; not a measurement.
{"formula": "V2W4Al3C3", "space_group": "C2/c", "property": "electric field gradients and quadrupole couplings", "method": {"name": "r²SCAN", "program": "dft", "known_error": "In our tests on 74 crystals, 83 quadrupole couplings of various elements lay typically 10% from the measured ones, and within 25% four times in five, though small ones can be far off."}, "notes": ["The gradients are for atoms at rest. Vzz is the tensor's principal value of largest size. A coupling is the size of eQVzz/h, for the isotope's tabulated quadrupole moment Q (Stone, IAEA, INDC(NDS)-0833, 2021). A site's number counts its element's sites in the structure's order.", "Spin–orbit coupling is left out, which can move the gradients at and beside W. In our tests it moved some heavy elements' by next to nothing, and Bi's in Bi₂Se₃ by over half.", "We haven't compared a gradient at W1 and W2 with measurement, so the known error doesn't cover it."], "caution": "Some of these results are doubtful; see the notes after them.", "structure": {"cell": {"a": 8.885, "b": 5.131, "c": 13.747, "beta": 102.44}, "sites": [["V", "8f", 0.0549, 0.0835, 0.9138], ["W", "8f", 0.1132, 0.4169, 0.0898], ["W", "8f", 0.2201, 0.4163, 0.4102], ["Al", "4e", 0, 0.5894, 0.25], ["Al", "8f", 0.1636, 0.0805, 0.2497], ["C", "4c", 0.25, 0.25, 0], ["C", "8f", 0.0806, 0.242, 0.5]], "relaxed_in": "r²SCAN", "starting_structure": "a calculated one from the Open Quantum Materials Database"}, "values": {"sites": {"V": {"Vzz_1e21_V_per_m2": 1.44, "asymmetry": 0.03, "isotope": "51V", "quadrupole_coupling_size_MHz": 1.81, "highest_NQR_line_MHz": 0.387}, "W1": {"Vzz_1e21_V_per_m2": 6.83, "asymmetry": 0.04}, "W2": {"Vzz_1e21_V_per_m2": 6.82, "asymmetry": 0.03}, "Al1": {"Vzz_1e21_V_per_m2": -3.71, "asymmetry": 0.01, "Vzz_axis": "at 39° to its shortest bond (to W)", "isotope": "27Al", "quadrupole_coupling_size_MHz": 13.1, "highest_NQR_line_MHz": 3.94}, "Al2": {"Vzz_1e21_V_per_m2": -3.74, "asymmetry": 0.0, "Vzz_axis": "at 39° to its shortest bond (to W)", "isotope": "27Al", "quadrupole_coupling_size_MHz": 13.2, "highest_NQR_line_MHz": 3.97}, "C1": {"Vzz_1e21_V_per_m2": -0.04, "asymmetry": 1.0}, "C2": {"Vzz_1e21_V_per_m2": -0.1, "asymmetry": 0.2}}}, "ground_state": {"method": "r²SCAN", "program": "dft", "energy_above_hull_meV_per_atom": 102, "magnetic_order": "none"}, "notes_on_the_results": {"notes": ["By Löwdin's projections, Al1's p orbital along the axis of Vzz holds 0.98 electrons, and the two across it 0.69 each on average; Al2's p orbital along the axis of Vzz holds 0.98 electrons, and the two across it 0.69 each on average. These counts move charge from anions to cations, so they compare only between sites with like neighbours, and to about 0.03 electron. In our tests such counts followed large changes of a gradient, but not always those of about 10%.", "At V, W1, W2, C1 and C2, a coarser mesh of k-points may change the gradient by up to a quarter, or by 0.04 × 10²¹ V/m² where it is small.", "Where the asymmetry is near 1, Vzz's sign and axis say little."]}, "run_times": {"this_property": ["r²SCAN single point with electric field gradients, 2 runs (24 atoms): 29 s (300 k-points) and 49 s (676 k-points) on 16 vCPUs (Intel Xeon).", "r²SCAN single point (24 atoms, 300 k-points): 42 s on 16 vCPUs (Intel Xeon).", "Together these used 32 vCPU-minutes."]}}